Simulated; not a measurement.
{"formula": "CaLaCuAg", "space_group": "F-43m", "property": "Bader charges", "method": {"name": "r²SCAN, with Bader's analysis of the density", "program": "our DFT code", "known_error": "In our tests on over 100 crystals, our DFT code's and VASP's mean charges of an element differed by 0.01 e in the median, and by about 0.3 e at most, in perchlorates, where our DFT code's match a calculation with all the electrons."}, "notes": ["A Bader charge is not an oxidation state: in a salt it's usually smaller, and in an alloy it also counts how the atoms share the space.", "Our own script averages the atoms' charges, and gives any maximum of the density on a bond between two like atoms of a non-metal or metalloid to those atoms.", "Electrons between the atoms, as in an electride, count as an atom's unless the density has a maximum there."], "values": {"mean_charges_e": {"Ca": 1.31, "La": 1.26, "Cu": -1.22, "Ag": -1.35}, "mean_basin_volumes_Å3": {"Ca": 14.9, "La": 24.9, "Cu": 27.9, "Ag": 31.5}}, "structure": {"cell": {"a": 7.346}, "sites": [["Ca", "4a", 0, 0, 0], ["La", "4b", 0.5, 0.5, 0.5], ["Cu", "4c", 0.25, 0.25, 0.25], ["Ag", "4d", 0.75, 0.75, 0.75]], "relaxed_in": "r²SCAN", "starting_structure": "a calculated one from the Alexandria database"}, "ground_state": {"method": "r²SCAN", "program": "our DFT code", "energy_above_hull_meV_per_atom": 52, "magnetic_order": "none"}, "run_times": {"this_property": ["Our DFT code, r²SCAN single point with Bader charges (4 atoms, 13×13×13 k-mesh): 28 s on 4 vCPUs (Intel Xeon)."]}}